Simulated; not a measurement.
{"formula": "BaLaMg2Ru", "space_group": "P4/mmm", "property": "Bader charges", "method": {"name": "r²SCAN, with Bader's analysis of the density", "program": "our DFT code", "known_error": "In our tests on over 100 crystals, our DFT code's and VASP's mean charges of an element differed by 0.01 e in the median, and by about 0.3 e at most, in perchlorates, where our DFT code's match a calculation with all the electrons."}, "notes": ["A Bader charge is not an oxidation state: in a salt it's usually smaller, and in an alloy it also counts how the atoms share the space.", "Our own script averages the atoms' charges, and gives any maximum of the density on a bond between two like atoms of a non-metal or metalloid to those atoms.", "Electrons between the atoms, as in an electride, count as an atom's unless the density has a maximum there."], "structure": {"cell": {"a": 5.432, "c": 5.106}, "sites": [["Ba", "1a", 0, 0, 0], ["La", "1c", 0.5, 0.5, 0], ["Mg", "2e", 0, 0.5, 0.5], ["Ru", "1d", 0.5, 0.5, 0.5]], "relaxed_in": "r²SCAN", "starting_structure": "a calculated one from the Alexandria database"}, "values": {"mean_charges_e": {"Ba": 0.92, "La": 0.83, "Mg": 0.9, "Ru": -3.55}, "mean_basin_volumes_Å3": {"Ba": 34.2, "La": 29.0, "Mg": 16.5, "Ru": 54.4}}, "ground_state": {"method": "r²SCAN", "program": "our DFT code", "energy_above_hull_meV_per_atom": 30, "magnetic_order": "none"}, "run_times": {"this_property": ["Our DFT code, r²SCAN single point with Bader charges (5 atoms, 588 k-points): 17 s on 4 vCPUs (AMD EPYC)."]}}